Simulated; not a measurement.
{"formula": "Bi3SbSe3", "space_group": "P2_1/m", "property": "orbital make-up of the electronic states", "method": {"name": "r²SCAN+rVV10, with Löwdin's projections of the states", "program": "our DFT code", "known_error": "In our tests on 61 crystals, our DFT code and VASP agreed within 0.05 eV on a centre and 1 point on a share nine times in ten, but another choice of orbitals often changes a share by 10 to 60% of itself, and typically moves a centre by 0.1 eV, or by 0.3 for an early metal's d and 0.7 for a metal's p."}, "notes": ["Our DFT code projects the states on free atoms' orbitals, made orthogonal by Löwdin's method, and our own script averages over energy, so counts and shares are approximate.", "A shell's centre is the mean energy of the middle 80% of its filled states, over all its element's atoms, and its marks are the means around their 10% and 90% points. Its count includes its share of the bonds, so a formally empty shell has one too.", "Energies are from the valence-band top, and states are counted down to −17 eV. A shell may have gaps between its marks, so its centre is a mean and needn't be a level. Weight in a distant band can pull a mark far out, and the centre too.", "The shares of the highest filled and the lowest empty state are means over any states that are degenerate with them. Those within 0.3 eV can differ, since a flatter band nearby can outweigh that state.", "The rest of the states lies in shells that aren't named, such as most elements' outer s, or in no orbital, as between the atoms.", "These states are calculated without spin–orbit coupling, which would split Bi 6p, Sb 5p and Se 4p, and could mix or swap the make-up of the band edges.", "The remaining notes are on the crystal's structure and ground state.", "Without spin–orbit coupling, the gap in r²SCAN+rVV10 of a compound of Pb, Bi or Po can be far wider than the real one, as it is in PbTe and Bi₂Te₃.", "With spin–orbit coupling a gap in r²SCAN+rVV10 is usually too narrow, so it needn't be nearer the real one than the gap without."], "structure": {"cell": {"a": 8.706, "b": 4.248, "c": 12.115, "beta": 91.63}, "sites": [["Bi", "2e", 0.0985, 0.25, 0.1468], ["Bi", "2e", 0.617, 0.25, 0.1476], ["Bi", "2e", 0.641, 0.25, 0.6222], ["Sb", "2e", 0.6247, 0.25, 0.881], ["Se", "2e", 0.1191, 0.25, 0.876], ["Se", "2e", 0.1266, 0.25, 0.3716], ["Se", "2e", 0.6016, 0.25, 0.3794]], "relaxed_in": "r²SCAN+rVV10", "starting_structure": "a calculated one from the Alexandria database"}, "values": {"filled_shells": {"Bi 6s": {"electrons_per_atom": 1.9, "centre_eV": -10.61, "lower_mark_eV": -13.5, "upper_mark_eV": -4.2}, "Bi 6p": {"electrons_per_atom": 2.5, "centre_eV": null, "lower_mark_eV": null, "upper_mark_eV": -1.4}, "Sb 5s": {"electrons_per_atom": 1.7, "centre_eV": -8.82, "lower_mark_eV": -11.5, "upper_mark_eV": -5.2}, "Sb 5p": {"electrons_per_atom": 3.5, "centre_eV": -2.25, "lower_mark_eV": null, "upper_mark_eV": -0.5}, "Se 4p": {"electrons_per_atom": 4.5, "centre_eV": -2.3, "lower_mark_eV": -4.9, "upper_mark_eV": -0.8}}, "shares_within_0.3_eV_of_the_valence_band_top_percent": {"Sb 5p": 40, "Se 4p": 38, "Bi 6s": 11, "Bi 6p": 8, "the rest": 2}, "shares_within_0.3_eV_of_the_conduction_band_bottom_percent": {"Bi 6p": 72, "Se 4p": 12, "Sb 5p": 4, "Sb 5s": 3, "Bi 6s": 1, "the rest": 8}, "shares_of_the_highest_filled_state_percent": {"Sb 5p": 38, "Se 4p": 38, "Bi 6s": 17, "Bi 6p": 4, "the rest": 2}, "shares_of_the_lowest_empty_state_percent": {"Bi 6p": 79, "Se 4p": 7, "Sb 5p": 3, "Sb 5s": 1, "Bi 6s": 1, "the rest": 10}}, "ground_state": {"method": "r²SCAN+rVV10", "program": "our DFT code", "energy_above_hull_meV_per_atom": 80, "magnetic_order": "none"}, "notes_on_the_results": {"notes": ["Part of Bi 6p lies far down, among the s bands, which pull its lower mark down to −9.9 eV, and can pull its centre too, which comes out at −3.64 eV, so neither is given as a value.", "Part of Sb 5p lies far down, among the s bands, which pull its lower mark down to −7.1 eV, so that isn't given as a value."]}, "run_times": {"this_property": ["Our DFT code, r²SCAN+rVV10 single point with density of states (14 atoms, 84 k-points, 455-point k-mesh for the density of states): 51 s on 16 vCPUs (AMD EPYC)."]}}